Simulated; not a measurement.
{"formula": "NdCuS2", "space_group": "P2_1/c", "property": "electric field gradients and quadrupole couplings", "method": {"name": "r²SCAN", "program": "our DFT code", "known_error": "In our tests on 74 crystals, 83 quadrupole couplings of various elements lay typically 10% from the measured ones, and within 25% four times in five, though small ones can be far off."}, "notes": ["The gradients are for atoms at rest. Vzz is the tensor's principal value of largest size. A coupling is the size of eQVzz/h, for the isotope's tabulated quadrupole moment Q (Stone, IAEA, INDC(NDS)-0833, 2021). A site's number counts its element's sites in the structure's order.", "Any hyperfine field from the 4f moments of Nd is left out.", "The remaining notes are on the crystal's structure and ground state.", "Nd is calculated as trivalent, with its 4f electrons held in the core, so their moment and levels are left out. Its PAW file is pslibrary's, regenerated with an added f projector that was set by agreement with VASP.", "r²SCAN puts Cu's and Ag's filled d levels too high, so such a compound's gap is typically 0.6 to 1.1 eV too narrow, and can close."], "caution": "The crystal's structure or ground state is in some doubt; see the notes after the results.", "values": {"sites": {"Nd": {"Vzz_1e21_V_per_m2": null}, "Cu": {"Vzz_1e21_V_per_m2": 1.68, "asymmetry": 0.4, "Vzz_axis": "at 84° to its shortest bond (to S)", "isotope": "63Cu", "quadrupole_coupling_size_MHz": 8.94, "highest_NQR_line_MHz": 4.58}, "S1": {"Vzz_1e21_V_per_m2": 4.75, "asymmetry": 0.74, "isotope": "33S", "quadrupole_coupling_size_MHz": 7.98, "highest_NQR_line_MHz": 4.34}, "S2": {"Vzz_1e21_V_per_m2": 8.11, "asymmetry": 0.26, "isotope": "33S", "quadrupole_coupling_size_MHz": 13.6, "highest_NQR_line_MHz": 6.88}}}, "structure": {"cell": {"a": 6.522, "b": 7.19, "c": 6.863, "beta": 97.74}, "sites": [["Nd", "4e", 0.191, 0.0514, 0.3013], ["Cu", "4e", 0.4232, 0.6594, 0.4465], ["S", "4e", 0.0861, 0.7256, 0.4983], ["S", "4e", 0.4128, 0.1154, 0.7239]], "relaxed_in": "r²SCAN", "starting_structure": "a measured one from the Crystallography Open Database"}, "ground_state": {"method": "r²SCAN", "program": "our DFT code", "energy_above_hull_meV_per_atom": 0, "magnetic_order_without_4f_moments": "none"}, "notes_on_the_results": {"notes": ["In 10²¹ V/m², Vzz comes out as −9.07 (asymmetry 0.22) at Nd. That isn't given as a value, since the 4f electrons are frozen as a round shell, which leaves out their own gradient.", "By Löwdin's projections, Cu's d orbitals hold 9.78 electrons, and dxy + dx²−y² − (dxz + dyz)/2 − dz² is −0.01, with z along the axis of Vzz. These counts move charge from anions to cations, so they compare only between sites with like neighbours, and to about 0.03 electron. A positive imbalance makes Vzz more positive, but uneven p orbitals, which aren't counted, often outweigh it.", "The remaining notes are on the crystal's structure and ground state.", "Learned potentials relaxed some other structures of this formula and put them higher, and DFT didn't calculate them, so one may still be lower."]}, "run_times": {"this_property": ["Our DFT code, r²SCAN single point with electric field gradients (16 atoms, 126 k-points): 12 s on 16 vCPUs (AMD EPYC).", "Our DFT code, r²SCAN single point (16 atoms, 126 k-points): 20 s on 16 vCPUs (AMD EPYC).", "Together these used 8.5 vCPU-minutes."]}}